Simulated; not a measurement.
{"property": "adsorption energy", "adsorbate": "CoCp2", "adsorbate_name": "bis(cyclopentadienyl)cobalt", "adsorbate_formula": "C10H10Co", "surface": "bare TiN(111), ending in Ti", "series": ["Adsorption of the compounds MCp2 on bare TiN(111), ending in Ti, changing the central atom M", "Adsorption of CoCp2 on TiN(111), changing how the surface is ended"], "definition": "The energy of the slab with one adsorbate, less those of the relaxed clean slab and the free adsorbate, so that a negative one means binding. It has no zero-point, thermal or spin–orbit term.", "method": "Plane-wave PAW DFT, with a dipole correction and Gaussian smearing of 0.2 eV, extrapolated to none. r²SCAN+rVV10 relaxed the slabs at a cutoff of 570 eV with a shifted 2×2 mesh, and their energies are single points with a shifted 3×3 mesh. rev-vdW-DF2 and vdW-DF2 each relaxed the lowest structure and its references again, with no search of its own (so a looser form may be lower in it) and with the slab scaled to its own lattice, at 510 eV (570 for vdW-DF2). The free adsorbate is in a box, at Γ with 0.01 eV of smearing, relaxed from a conformer that the learned potential OrbMol chose. The DFT code's cutoffs are the middle of a smooth edge, and its single points have its search for lower electronic states. Its runs with the adsorbate are spin-polarised, with a free moment.", "slab": "The slab was cut from the bulk crystal, with 7 atomic layers, of which 4 are Ti. The lowest 3 are held at the bulk's places. A held layer of O covers its back. Its cell has 48 Ti, 36 N and 12 O, and one adsorbate on one side, which is 1.08 per nm².", "search": "The learned potential PET-MAD with D3, the learned potential PET-OMat with D3 and another learned potential proposed poses from 320 starts and 96 further moves. DFT took a few steps in 14 trials, and went on to relax 4. The search was for the whole molecule, and didn't look for its reactions, whose products may lie much lower. A further search with PET-MAD, from 80 more starts, let the molecule's ligands slip on its metal, and DFT's trials include its best whole poses. Starts were put in contact, so a barrier may lie between the gas and a structure here.", "known_errors": "Against 5 measured energies of small molecules on RuO₂, IrO₂ and TiN, r²SCAN+rVV10 failed our check. It missed them by 0.47 eV on average (41% of their mean), mostly binding too strongly. The other methods' errors in the energies were 31% in rev-vdW-DF2, 17% in vdW-DF2 and 36% in RPBE. None of those adsorbates had Co. Against the RPA on its own structures, on Cu, Ru, Mo and TiN, r²SCAN+rVV10 bound molecules more strongly by 0.42 eV on average (44%, in 38 cases), and atoms and radicals by 0.45 eV (12%, in 17). rev-vdW-DF2 did so by 21% and 13%. In 70 random cases, two searches that were at least as thorough as this one differed by over 0.05 eV in five (by up to 1.2 eV, or about 50%), and in a sixth only one of them found a minimum with the molecule whole. So a lower structure is missed in a few per cent or more. In 25 cases, 1.3 to 2 times the area moved the energy by 0.02 eV on average (1%), and 0.19 at most. On ten metallic faces two more held layers moved CO's and O's energies by 0.06 eV on average (2%), and by 0.13 at most.", "notes": ["A ligand has slipped or loosened, so that 5 of the molecule's 10 Co–C bonds are still near a normal length.", "This slab's lowest state is magnetic in r²SCAN+rVV10, and more weakly so in RPBE, which wasn't checked against a measurement.", "That magnetism lowers the clean slab by 0.7 eV in r²SCAN+rVV10, which is probably much exaggerated."], "doubts": ["Some of these results are doubtful; see the notes after them."], "adsorption_energy_eV": {"r²SCAN+rVV10": -6.13, "rev-vdW-DF2": -6.4, "vdW-DF2": -4.29}, "agreement": "The 3 functionals agree on the sign. They span 2.11 eV, or 34% of r²SCAN+rVV10's value.", "in_r²SCAN+rVV10": {"geometry": {"about": "A bond here is a distance within 0.4 Å of the sum of two covalent radii, or 0.3 Å with H.", "binding": "Its Co is bonded to 3 Ti of the surface; 4 of its C are each bonded to 1 Ti of the surface; 1 of its C is bonded to 2 Ti of the surface; 3 of its C are each bonded to 3 Ti of the surface; 1 of its H is bonded to 1 Ti of the surface. Within the adsorbate 5 Co–C bonds opened.", "bonds_to_the_surface": {"adsorbate Co (which had bonds to 10 C) to surface Ti (which had 3 N among its neighbours)": {"ang": [2.28, 2.36, 2.55], "bond_index_ICOBI": [0.59, 0.54, 0.39]}, "adsorbate C (which had bonds to 2 C, 1 H and 1 Co) to surface Ti (which had 3 N among its neighbours)": {"ang": [1.98, 2.16, 2.2, 2.27, 2.28, 2.34, 2.37, 2.38, 2.4, 2.42, 2.43, 2.44, 2.52, 2.54, 2.61], "bond_index_ICOBI": [0.65, 0.4, 0.39, 0.28, 0.28, 0.35, 0.2, 0.31, 0.29, 0.28, 0.28, 0.27, 0.24, 0.22, 0.21]}, "adsorbate H (which had bonds to 1 C) to surface Ti (which had 3 N among its neighbours)": {"ang": [2.08], "bond_index_ICOBI": [0.07]}}, "height_of_its_lowest_C_over_the_outermost_Ti_ang": 1.61, "its_most_changed_bonds_free_and_adsorbed_ang": {"Co–C": [[2.054, 3.966], [2.123, 3.251], [2.11, 3.198], [2.109, 2.928]], "C–C": [[1.405, 1.551], [1.424, 1.557], [1.436, 1.568], [1.414, 1.542]], "C–H": [[1.079, 1.129], [1.078, 1.114], [1.078, 1.112], [1.078, 1.107]]}, "largest_move_in_the_slab_but_for_H_ang": {"Ti": 0.16}, "shortest_distance_to_its_periodic_images_ang": 2.19}, "parts_of_the_energy_eV": {"straining_the_slab": 0.53, "straining_the_adsorbate": 9.88, "between_its_periodic_images_without_the_slab": 0.0, "joining_the_two_in_those_shapes": -16.54}, "rVV10's_term_within_the_whole_eV": -1.05, "bader_charges_e": {"net_on_the_adsorbate's_atoms": -3.96, "at_its_closest_bonds_before_and_after": {"adsorbate Co (which had bonds to 10 C)": [0.79, -0.21], "adsorbate H (which had bonds to 1 C)": [0.04, -0.02], "adsorbate C (which had bonds to 2 C, 1 H and 1 Co)": [-0.13, -0.43], "surface Ti (which had 3 N among its neighbours)": [1.04, 1.56]}}, "dipole_of_the_free_adsorbate_debye": 0.04, "work_function_clean_and_covered_eV": [4.57, 3.5], "d_band_centre_of_the_clean_site_from_the_fermi_level_eV": {"Ti": 1.07}, "moments_muB": {"free_adsorbate": 1.0, "clean_slab": 9.29, "slab_with_the_adsorbate": 1.02, "of_which_on_the_adsorbate_by_hirshfeld": 0.05, "sum_of_the_slab's_atoms'_sizes_clean_and_covered": [11.3, 1.4]}, "other_relaxed_structures": [{"binding": "Its Co is bonded to 1 Ti of the surface; 3 of its C are each bonded to 3 Ti of the surface; 3 of its C are each bonded to 1 Ti of the surface; 4 of its H are each bonded to 1 Ti of the surface. Within the adsorbate 2 Co–C bonds opened.", "closest_bonds": ["adsorbate Co (which had bonds to 10 C) to surface Ti (which had 3 N among its neighbours), 2.56 Å", "adsorbate C (which had bonds to 2 C, 1 H and 1 Co) to surface Ti (which had 3 N among its neighbours), 2.10 Å"], "energy_from_the_same_zero_eV": -4.72}], "structure": {"about": "In Å, from the slab's nearest atom, with z along the outward normal.", "cell_ang": [[10.347, 0.0, 0.0], [-5.174, 8.961, 0.0], [0.0, 0.0, 29.0]], "adsorbate": ["Co -3.69 -0.19 1.86", "C -0.74 1.17 1.81", "C 0.27 0.00 1.96", "C -0.67 -1.24 1.78", "C -1.94 -0.83 2.52", "C -2.01 0.65 2.52", "H -0.34 2.10 2.28", "H 0.86 0.00 2.88", "H -0.20 -2.15 2.23", "H -2.12 -1.39 3.44", "H -2.26 1.20 3.43", "C -5.34 0.81 2.61", "C -6.56 0.36 1.85", "C -6.40 -1.18 1.82", "C -5.21 -1.46 2.68", "C -4.83 -0.29 3.41", "H -5.28 1.84 2.94", "H -7.52 0.73 2.28", "H -7.34 -1.73 2.13", "H -5.01 -2.47 3.04", "H -4.40 -0.25 4.40"], "nearest_atoms_of_the_slab": ["Ti 0.00 0.00 0.00", "Ti -7.75 -1.51 0.11", "Ti -5.22 0.06 0.19", "Ti -0.02 -2.94 0.16", "Ti -7.72 1.50 0.16", "Ti -0.04 2.96 0.17", "Ti -2.51 -1.47 0.26", "Ti -2.54 1.45 0.28", "Ti -5.17 -2.86 0.24", "N -6.95 0.00 -1.04", "Ti -5.18 3.00 0.15", "N -4.34 -1.48 -0.97", "N 0.85 -1.52 -1.03", "N -1.79 0.01 -1.00", "N 0.86 1.53 -0.99", "N -6.89 -2.98 -0.96", "N -4.32 1.52 -0.96", "Ti -7.79 -4.46 0.13", "N -1.74 -3.00 -0.97", "N -1.74 3.00 -0.95", "N -6.91 3.00 -0.96"]}}, "as_the_other_functionals_relaxed_it": {"rev-vdW-DF2": {"lattice_longer_by_percent": 0.1, "binding": "Its Co is bonded to 3 Ti of the surface; 3 of its C are each bonded to 1 Ti of the surface; 1 of its C is bonded to 2 Ti of the surface; 3 of its C are each bonded to 3 Ti of the surface; 1 of its H is bonded to 1 Ti of the surface. Within the adsorbate 5 Co–C bonds opened.", "bond_from_its_Co_to_Ti_ang": 2.29}, "vdW-DF2": {"lattice_longer_by_percent": 2.5, "binding": "Its Co is bonded to 3 Ti of the surface; 3 of its C are each bonded to 1 Ti of the surface; 2 of its C are each bonded to 2 Ti of the surface; 2 of its C are each bonded to 3 Ti of the surface; 2 of its H are each bonded to 1 Ti of the surface. Within the adsorbate 5 Co–C bonds opened.", "bond_from_its_Co_to_Ti_ang": 2.33}}, "orbital_levels_from_the_vacuum_eV": {"about": "An empty level within 1.2 eV of the vacuum is left out.", "r²SCAN+rVV10": {"free_adsorbate": {"highest_filled": -3.04, "lowest_empty": -2.17}}}, "notes_on_the_results": {"doubts": ["It counts as whole, but has 5 Co–C bonds stretched by over 18%, and so has gone part of the way to a reaction.", "In r²SCAN+rVV10, rev-vdW-DF2 and vdW-DF2 the slab's magnetism differs much with and without the adsorbate, so that value may include a change of magnetic state."]}, "runs_below": "They are those on the slab with its adsorbate, and any that ran out of memory. The references' had like inputs, and are left out with their warnings. The first steps were stopped after six on purpose, which the DFT code can call a failure.", "run_times": ["relaxations with a learned potential, and not DFT (117 atoms): 37 s on one shared H100.", "search for poses with the learned potential PET-MAD-S 1.6.0 and D3, 2 runs (117 atoms): 1,279 to 2,240 s each on 16 vCPUs (AMD EPYC).", "search for poses with the learned potential PET-OMat-S 1.0.0 and D3 (117 atoms): 1,461 s on 16 vCPUs (AMD EPYC).", "r²SCAN+rVV10 first steps from several poses in the DFT code, 4 runs (117 atoms): 884 to 4,725 s each on 8 vCPUs (AMD EPYC, Intel Xeon).", "r²SCAN+rVV10 relaxation, 5 runs (117 atoms): 1,593 to 2,866 s each on 8 vCPUs (Intel Xeon).", "r²SCAN+rVV10 single point, 2 runs (117 atoms): 2,381 to 2,542 s each on 16 vCPUs (AMD EPYC).", "rev-vdW-DF2 relaxation (117 atoms): 855 s on 8 vCPUs (Intel Xeon).", "rev-vdW-DF2 single point (117 atoms): 121 s on 8 vCPUs (AMD EPYC).", "run in the DFT code that needed more memory: 577 s on 8 vCPUs (Intel Xeon).", "vdW-DF2 relaxation (117 atoms): 411 s on 16 vCPUs (Intel Xeon).", "vdW-DF2 single point (117 atoms): 228 s on 8 vCPUs (Intel Xeon)."]}